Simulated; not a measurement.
{"formula": "Na3Bi", "space_group": "P6_3/mmc", "property": "refractive index and optical absorption", "method": {"name": "r²SCAN+rVV10 by independent particles, moved to HSE06's gap, without excitons, local fields, phonons or spin–orbit coupling", "program": "dft", "known_error": "In our test on PbTe, whose gap spin–orbit coupling nearly closes, this method falsely made it a solar cell of 28% efficiency."}, "notes": ["If p, d or f levels of Bi form a band edge, spin–orbit coupling mixes them, which can shrink the spread between polarisations.", "The remaining notes are on the crystal's structure and ground state.", "Without spin–orbit coupling, the gap in r²SCAN+rVV10 of a compound of Pb, Bi or Po can be far wider than the real one, as it is in PbTe and Bi₂Te₃.", "With spin–orbit coupling a gap in r²SCAN+rVV10 is usually too narrow, so it needn't be nearer the real one than the gap without."], "caution": "Some of these results are doubtful; see the notes after them.", "values": {"refractive_index_at_long_wavelengths": 3.25, "electronic_permittivity": 10.5, "refractive_index_at_589_nm": 4.12, "refractive_index_at_589_nm_by_polarisation": {"across c": 3.88, "along c": 4.56}, "birefringence_at_long_wavelengths": 0.168, "birefringence_at_589_nm": 0.683, "abbe_number": null, "onset_of_direct_absorption_at_1_per_μm_eV": 0.43, "onset_above_band_gap_eV": 0.17, "onset_of_direct_absorption_at_10_per_μm_eV": 1.88, "direct_absorption_at_589_nm_per_μm": 26, "efficiency_of_an_ideal_solar_cell_0.5_μm_thick_by_direct_absorption_percent": 3.0}, "structure": {"cell": {"a": 5.397, "c": 9.601}, "sites": [["Na", "2b", 0, 0, 0.25], ["Na", "4f", "1/3", "2/3", 0.5832], ["Bi", "2c", "1/3", "2/3", 0.25]], "relaxed_in": "r²SCAN+rVV10", "starting_structure": "a measured one from the Crystallography Open Database"}, "ground_state": {"method": "r²SCAN+rVV10", "program": "dft", "energy_above_hull_meV_per_atom": 0, "magnetic_order": "none"}, "notes_on_the_results": {"notes": ["Spin–orbit coupling takes much of HSE06's gap, so this spectrum, which lacks it, may be far from the real one.", "Every transition is moved down by 0.02 eV, which makes the least direct gap 0.25 eV, as in HSE06. That is also its band gap.", "The transition across r²SCAN+rVV10's least direct gap, at Γ, is allowed: its Kane energy 2|p|²/m is 5.12 eV, as a mean over polarisations (7.7 across c and 0.00 along c). That is summed over the 2 transitions within about 0.03 eV of the lowest.", "Some polarisation reaches 1 per μm at 0.35 eV, and at 0.60 eV all of them do, a spread of 0.25 eV. By axis, it is first reached at 0.35 eV across c and 0.60 eV along c.", "Up to 7 eV, the mean ε₂, smoothed, has peaks of 14 at 2.4 eV and 9.5 at 3.9 eV.", "Light of 589 nm lies above the direct gap, so the index there is the real part of a complex one, which we haven't tested and which can change fast with the wavelength. The mean index doesn't rise from 656 nm to 486, where it is 3.86 and 3.14, so it has no Abbe number.", "Sunlight (AM1.5G) offers 69.0 mA/cm² above the band gap of 0.25 eV, of which a film 500 nm thick on a mirror, with no reflection at its front, absorbs 65.8. With only the radiative loss of a perfect absorber with that gap, a film's efficiency would be 3.0%.", "Spin–orbit coupling, which is left out, leaves little or no band gap, and may move the onsets too. A solar cell's efficiency could be far from this one.", "The onsets share the error of HSE06's gap. In our tests on 27 semiconductors to which it gave under 1 eV, HSE06 missed the measured gap by 0.2 eV on average."]}, "run_times": {"this_property": ["HSE06 single point with band energies, 3 runs (8 atoms, 75 k-points, bands at 3 k-points): 13 to 18 s each on 16 vCPUs (AMD EPYC), summing to 48 s.", "r²SCAN+rVV10 single point with independent-particle optics, 2 runs (8 atoms, 196 k-points): 17 s (1 k-point for the optics, 12 empty bands) and 2.7 min (43 empty bands) on 4 vCPUs (AMD EPYC).", "Together these used 25 vCPU-minutes."]}}